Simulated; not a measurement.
{"formula": "Sc2NiGe", "space_group": "P2_1/m", "property": "optical response and colour of a metal", "method": {"name": "r²SCAN", "program": "dft", "known_error": "In our tests on 21 metals, its reflectance near 633 nm missed the measured one by 4 percentage points in the median, but by 19 to 28 in copper, TiN and AuAl₂, and in an earlier test by 38 in VN."}, "notes": ["The spectrum is that of independent particles, without local fields or spin–orbit coupling. The free electrons' damping isn't calculated, but taken as 0.1 eV. The transitions between bands are smeared by 0.1 eV, and their lifetimes, which would smooth peaks and dips, are left out.", "A reflectance is a flat surface's at normal incidence, and the colour is that of its mirror reflection in daylight. They and ε are means over polarisations. The film is free-standing and has that mean ε, and the sunlight is AM1.5G. The sphere is far smaller than the wavelength, and a value for a range is a mean over photon energy.", "The lowest plasmon is taken as the first energy at which ε₁ rises through zero with an ε₂ under 2, or under 5 if that zero is sharp. The strongest peak of energy loss can lie far higher. Over 8 eV ε₁ often grazes zero, so the plasmon can be many eV wide, and another zero could have counted. Its energy hasn't been tested against measurement."], "structure": {"cell": {"a": 5.41, "b": 3.99, "c": 7.039, "beta": 110.25}, "sites": [["Sc", "2e", 0.2086, 0.25, 0.4437], ["Sc", "2e", 0.225, 0.25, 0.9111], ["Ni", "2e", 0.6356, 0.25, 0.2882], ["Ge", "2e", 0.6677, 0.25, 0.7891]], "relaxed_in": "r²SCAN", "starting_structure": "a calculated one from the Alexandria database"}, "values": {"unscreened_plasma_energy_of_free_electrons_eV": 1.93, "least_unscreened_plasma_energy_over_polarisations_eV": 0.87, "polarisation_of_plasmon_and_onset": "in the direction in which the crystal conducts best", "lowest_plasmon_eV": 15.28, "interband_onset_eV": null, "reflectance_percent": {"450 nm": 46, "550 nm": 51, "633 nm": 52, "650 nm": 53}, "permittivity_at_633_nm": {"ε1": 0.34, "ε2": 19}, "interband_ε2": {"0.5 eV": 37, "0.75 eV": 30, "1 eV": 42, "1.25 eV": 33, "1.5 eV": 25, "2 eV": 18, "3 eV": 11, "5 eV": 8.6}, "colour_CIELAB": {"L*": 77, "a*": -1, "b*": 4, "C*": 5}, "sunlight_absorbed_by_an_opaque_piece_percent": 45, "daylight_through_a_10_nm_film_percent": 26, "width_of_hyperbolic_range_eV": 0.0, "absorption_of_a_small_sphere_in_water_um2_per_um3": {"400 to 700 nm": 18, "700 to 1350 nm": 4.8}, "mean_interband_ε2_from_800_to_2500_nm": 33}, "ground_state": {"method": "r²SCAN", "program": "dft", "energy_above_hull_meV_per_atom": 32, "magnetic_order": "none"}, "notes_on_the_results": {"notes": ["The free electrons' plasma energy is 1.93 eV (2.9 along c, 1.4 along b and 0.9 perpendicular to the bc plane). The plasmon is given for light polarised in the direction in which the crystal conducts best. That polarisation's ε₁ first rises through zero at 1.95 eV, but with an ε₂ of 14 that is too damped to count as a plasmon. The lowest zero that is sharp, or has little loss, is the plasmon at 15.28 eV.", "Up to 8 eV, the mean ε₂ of the transitions between bands has a local peak of 42 at 1.0 eV. For light polarised in the direction in which the crystal conducts best, the ε₂ of the transitions between bands is already over 1 at 0.3 eV, the lowest energy that is looked at, so no onset is given. A clear window, in which it stays under 1 just above the plasmon, is looked for only where the plasmon lies under 5 eV.", "At 633 nm, by axis, ε is −0.89 + 20i along b, 0.13 + 14i at 11° from c and 1.8 + 23i at 32° from a. Depending on the polarisation, the reflectance runs from 47 to 55%, a contrast of 8 points.", "The absorption of a small sphere of it in water has no strong, clear peak between 0.5 and 5 eV, but rises to 55 μm² per μm³ by 5 eV. The sphere's plasmon needs ε₁ near −3.5 and a small ε₂.", "From 2.03 eV to 3.75 eV, ε₁ is negative for one polarisation and positive for another, and that is the widest of several such stretches. But to count as hyperbolic it has to be larger in size than ε₂ in both, and no such range is 0.05 eV wide. Within that stretch it comes nearest at 2.24 eV, where ε is −2.4 + 16i at 49° from a and 2.1 + 15i at 29° from c."]}, "run_times": {"this_property": ["r²SCAN single point with independent-particle optics (8 atoms, 420 k-points, 73 empty bands, k·p interpolation between the k-points): 44 min on 4 vCPUs (AMD EPYC)."]}}